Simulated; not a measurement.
{"material": "amorphous SiO₂/largely crystalline HfO₂ with an oxide layer of 50% Li and 50% Mg", "family": "dipole layers between amorphous silica and largely crystalline hafnia", "design": {"dopant": "Li", "codopant": "Mg", "share": 50}, "added_cations_1e14_per_cm2": {"Li": 3.63, "Mg": 3.63}, "method": "Learned potentials made this structure. NEP89 quenched the two films, and PET-MAD relaxed them, and then, with every mass set to 25 u, melted the middle of the stack at 5000 K, held it at 3200 K for 4.5 ps, cooled it to 1400 K in 9 ps and then to 100 K, and relaxed it. r²SCAN at 500 eV (PAW, Γ point, dipole correction) then relaxed it for up to 12 steps, towards 0.12 eV/Å. Atoms tagged 0 stayed where the potentials put them, and those tagged 2 moved as one body. The undoped stacks' and crystalline oxides' values were calculated beforehand in the DFT code, with the same PAW files. A threshold shift is the vacuum step of a blank, which is the same stack with a layer of HfO₂, less this stack's.", "check_against_measurements": "This method missed its check: for six elements, differences between mean shifts were 0.32 V off, where 0.25 was allowed and predicting no change gives 0.44. That supports a large change's direction, and not its size. The other quantities are unchecked. No measured shift was compared for Li.", "limits": "There is no silicon channel, gate metal or fixed charge, and the layer was put at the interface by hand. The potentials have no explicit long-range electrostatics. PET-MAD's energies favour large dipoles more than r²SCAN's do, so it probably exaggerates differences between layers. The slab's free faces can set its gap. The melt's height is fixed by an assumed volume for each oxide, which the added thickness mostly repeats.", "note": "This is one small glass. Its step scatters from glass to glass by 0.6 to 1.2 V, depending on the layer, so only the mean of many is a prediction. A state's shares are as the DFT code divides it among the atoms, and another division would give other shares.", "zero_of_the_shifts": "The blank only adds HfO₂ to HfO₂, which should shift nothing, yet its vacuum step lies 0.26 ± 0.05 V from that of the stack with no layer, for an unknown cause. So the zero of these shifts is unsure by about that much, and those from the blank were mostly more negative than the measured ones.", "threshold_shift_of_all_cells_V": {"mean": -0.678, "standard_error": 0.085, "cells": 128, "mean_from_the_stack_with_no_layer": -0.414}, "r2SCAN": {"vacuum_step_hafnia_less_silica_eV": 1.263, "slab_gap_eV": 2.921, "highest_filled_state_shares": {"Si": 0.0, "O": 0.96, "Hf": 0.04, "Li": 0.0, "Mg": 0.0}, "lowest_empty_state_shares": {"Si": 0.25, "O": 0.69, "Hf": 0.0, "Li": 0.03, "Mg": 0.02}, "threshold_shift_V": -2.667, "largest_force_left_eV_per_angstrom": 0.117, "dopants": {"Li": {"effective_coordination_number": 3.2, "oxygen_bond_angstrom": 1.992, "share_of_its_oxygens_on_Si": 0.46, "share_of_its_oxygens_on_Hf": 0.62}, "Mg": {"effective_coordination_number": 3.59, "oxygen_bond_angstrom": 1.974, "share_of_its_oxygens_on_Si": 0.69, "share_of_its_oxygens_on_Hf": 0.62}}, "Si_O_Si_bridges": 43, "oxygens_on_one_Si": 10, "O_O_bonds": 0}, "structure_from_the_learned_potentials": {"cell_angstrom": [10.5, 10.5, 28.0], "elements": "Si O Si O O Si Si O Si O O O O Si O Si O O O O Si O Si O O Si Si Si O O O O Si O O Si O O O Si O O O Si O Si O O O O O O O Si Si O O O O O O O Si Si Si O Si O O Si O O O Hf O O O Hf Hf O Hf O O O O O O O O O O Hf O O O Hf O O O Hf O O O O O Hf O O O Hf O Hf O Hf Hf O Hf O O O O O Hf Hf O Hf Hf O O O Hf O Hf Hf O O Hf O O O Hf O Hf Hf Li O O Li O Mg Li O Mg O O Li Mg Mg", "tags": "00001100011011111111101000011110101011010100110101001100111000000000110012211121221212212221111111212211222122122122121112221111221221122122211111111111111111", "positions_angstrom": [[4.75, 7.036, 8.752], [2.42, 5.132, 6.006], [0.911, 1.338, 6.271], [9.968, 1.146, 5.502], [7.825, 2.592, 16.911], [7.198, 5.568, 9.354], [4.015, 5.354, 6.384], [6.361, 6.863, 8.962], [9.177, 10.267, 5.935], [10.05, 7.392, 9.642], [5.385, 8.897, 11.846], [8.077, 5.046, 8.105], [2.312, 3.197, 13.17], [4.825, 10.294, 11.278], [6.089, 4.558, 10.046], [10.324, 8.111, 12.691], [2.531, 4.321, 10.612], [10.067, 6.622, 12.126], [4.804, 0.387, 9.704], [1.562, 9.101, 9.794], [1.538, 4.853, 9.446], [4.184, 5.686, 7.993], [1.778, 9.722, 11.299], [8.884, 2.545, 8.217], [4.571, 6.675, 5.596], [6.017, 2.934, 6.359], [1.333, 4.062, 6.6], [7.073, 1.671, 11.518], [1.36, 8.533, 12.313], [4.155, 9.666, 16.566], [3.212, 10.35, 11.6], [9.097, 10.41, 7.575], [9.734, 6.138, 10.628], [2.568, 8.235, 5.615], [4.534, 3.7, 11.872], [8.727, 3.839, 7.244], [9.314, 9.086, 11.777], [7.014, 1.522, 9.889], [7.56, 3.459, 6.154], [10.046, 4.685, 14.241], [10.188, 4.301, 6.607], [7.081, 3.196, 12.036], [1.618, 2.688, 5.765], [0.97, 7.788, 8.968], [1.81, 6.398, 9.019], [9.571, 0.121, 11.405], [4.386, 8.223, 7.692], [8.467, 1.036, 12.144], [6.209, 0.022, 7.611], [9.556, 0.564, 9.896], [0.701, 8.116, 7.433], [10.209, 9.089, 5.415], [0.036, 4.832, 10.057], [3.044, 4.285, 12.23], [6.171, 10.5, 5.981], [0.667, 1.459, 7.871], [8.17, 5.834, 10.597], [0.702, 5.843, 14.346], [4.101, 7.064, 10.18], [5.818, 1.536, 5.52], [7.659, 10.104, 5.405], [1.819, 3.884, 8.121], [4.148, 8.184, 6.069], [5.887, 1.155, 8.721], [1.2, 8.951, 6.129], [4.926, 4.071, 5.967], [9.696, 1.158, 8.461], [5.078, 9.391, 5.48], [9.969, 3.756, 12.943], [6.0, 4.34, 11.701], [1.77, 10.483, 6.141], [5.759, 2.565, 7.93], [8.614, 5.481, 14.596], [4.331, 2.524, 22.17], [0.33, 9.527, 20.582], [5.19, 2.042, 17.603], [6.911, 5.85, 16.787], [3.054, 9.425, 18.255], [6.996, 7.773, 21.068], [9.222, 7.509, 17.242], [4.333, 6.022, 22.169], [3.187, 0.774, 22.592], [2.817, 0.782, 19.022], [5.63, 7.772, 22.54], [4.536, 7.512, 17.981], [0.332, 6.026, 20.582], [5.581, 9.526, 20.584], [1.452, 9.777, 17.285], [0.378, 4.273, 22.537], [8.107, 2.523, 20.779], [8.109, 6.024, 20.777], [6.145, 3.755, 17.13], [9.428, 10.182, 16.431], [6.86, 9.519, 17.044], [9.716, 4.699, 18.239], [3.284, 6.046, 18.526], [4.622, 6.774, 15.049], [4.574, 4.484, 18.257], [8.437, 4.274, 22.59], [8.224, 6.105, 18.328], [5.578, 2.525, 20.583], [3.189, 7.774, 22.591], [7.46, 7.808, 19.03], [2.252, 5.727, 16.772], [0.327, 2.522, 20.579], [9.582, 2.522, 22.167], [3.186, 4.274, 22.595], [6.084, 5.707, 12.559], [5.628, 4.273, 22.539], [9.585, 9.523, 22.17], [3.161, 5.78, 12.86], [9.582, 6.022, 22.167], [0.38, 0.775, 22.539], [2.511, 6.499, 14.897], [1.746, 4.274, 21.066], [2.859, 9.525, 20.78], [0.672, 9.774, 15.534], [5.581, 6.023, 20.582], [2.546, 2.816, 16.825], [5.691, 4.056, 15.212], [10.478, 2.242, 17.744], [8.439, 0.776, 22.594], [4.333, 9.524, 22.169], [6.996, 0.774, 21.069], [7.96, 0.761, 18.908], [8.487, 9.396, 18.058], [6.477, 5.762, 14.672], [7.297, 4.208, 18.935], [2.856, 2.525, 20.781], [2.86, 6.023, 20.78], [0.847, 3.989, 17.319], [5.629, 0.775, 22.541], [1.745, 0.773, 21.065], [8.79, 2.639, 18.652], [6.953, 7.822, 14.77], [8.108, 9.524, 20.786], [1.747, 7.774, 21.066], [0.97, 1.002, 14.556], [8.438, 7.771, 22.594], [0.38, 7.775, 22.538], [6.995, 4.274, 21.066], [2.161, 7.717, 18.995], [5.454, 8.259, 16.387], [3.551, 2.59, 18.533], [4.283, 4.236, 9.415], [9.95, 8.478, 14.194], [5.777, 0.877, 12.09], [6.6, 0.879, 17.394], [0.671, 0.455, 11.728], [4.58, 7.074, 12.007], [6.809, 8.862, 13.18], [2.087, 4.246, 18.987], [2.207, 2.42, 15.03], [0.114, 3.652, 15.432], [2.026, 8.311, 15.019], [9.528, 1.798, 16.095], [8.825, 7.394, 15.357], [0.578, 2.206, 12.974]]}, "structure_after_r2SCAN": {"cell_angstrom": [10.5, 10.5, 28.0], "elements": "Si O Si O O Si Si O Si O O O O Si O Si O O O O Si O Si O O Si Si Si O O O O Si O O Si O O O Si O O O Si O Si O O O O O O O Si Si O O O O O O O Si Si Si O Si O O Si O O O Hf O O O Hf Hf O Hf O O O O O O O O O O Hf O O O Hf O O O Hf O O O O O Hf O O O Hf O Hf O Hf Hf O Hf O O O O O Hf Hf O Hf Hf O O O Hf O Hf Hf O O Hf O O O Hf O Hf Hf Li O O Li O Mg Li O Mg O O Li Mg Mg", "tags": "00001100011011111111101000011110101011010100110101001100111000000000110012211121221212212221111111212211222122122122121112221111221221122122211111111111111111", "positions_angstrom": [[4.75, 7.036, 8.752], [2.42, 5.132, 6.006], [0.911, 1.338, 6.271], [9.968, 1.146, 5.502], [8.074, 2.616, 16.759], [7.215, 5.581, 9.35], [4.015, 5.354, 6.384], [6.361, 6.863, 8.962], [9.177, 10.267, 5.935], [10.045, 7.39, 9.609], [5.414, 8.933, 11.772], [8.077, 5.046, 8.105], [2.454, 3.136, 13.102], [4.813, 10.322, 11.242], [6.152, 4.519, 9.988], [10.43, 8.062, 12.659], [2.537, 4.311, 10.583], [10.141, 6.588, 12.079], [4.77, 0.429, 9.671], [1.571, 9.124, 9.738], [1.547, 4.861, 9.436], [4.184, 5.686, 7.993], [1.794, 9.72, 11.258], [8.884, 2.545, 8.217], [4.571, 6.675, 5.596], [6.017, 2.934, 6.359], [1.333, 4.062, 6.6], [7.07, 1.636, 11.501], [1.445, 8.476, 12.214], [4.382, 9.721, 16.395], [3.208, 10.379, 11.559], [9.097, 10.41, 7.575], [9.751, 6.13, 10.599], [2.568, 8.235, 5.615], [4.594, 3.677, 11.726], [8.727, 3.839, 7.244], [9.392, 9.032, 11.756], [7.033, 1.47, 9.869], [7.56, 3.459, 6.154], [10.235, 4.682, 14.114], [10.188, 4.301, 6.607], [7.15, 3.168, 11.985], [1.618, 2.688, 5.765], [0.97, 7.788, 8.968], [1.823, 6.407, 9.015], [9.586, 0.075, 11.399], [4.386, 8.223, 7.692], [8.414, 0.917, 12.123], [6.209, 0.022, 7.611], [9.577, 0.562, 9.896], [0.701, 8.116, 7.433], [10.209, 9.089, 5.415], [0.027, 4.829, 9.986], [3.123, 4.257, 12.174], [6.171, 10.5, 5.981], [0.667, 1.459, 7.871], [8.184, 5.865, 10.586], [0.904, 5.827, 14.19], [4.118, 7.056, 10.184], [5.818, 1.536, 5.52], [7.659, 10.104, 5.405], [1.819, 3.884, 8.121], [4.148, 8.184, 6.069], [5.887, 1.155, 8.721], [1.2, 8.951, 6.129], [4.926, 4.071, 5.967], [9.696, 1.158, 8.461], [5.078, 9.391, 5.48], [10.115, 3.756, 12.805], [6.071, 4.311, 11.644], [1.77, 10.483, 6.141], [5.759, 2.565, 7.93], [8.814, 5.49, 14.462], [4.582, 2.555, 22.012], [0.582, 9.559, 20.424], [5.447, 2.074, 17.452], [7.156, 5.888, 16.629], [3.309, 9.443, 18.116], [7.248, 7.805, 20.909], [9.475, 7.534, 17.143], [4.584, 6.054, 22.011], [3.439, 0.806, 22.434], [3.121, 0.804, 18.864], [5.881, 7.804, 22.381], [4.747, 7.545, 17.803], [0.584, 6.057, 20.423], [5.832, 9.558, 20.425], [1.696, 9.807, 17.179], [0.629, 4.305, 22.378], [8.358, 2.555, 20.62], [8.36, 6.056, 20.618], [6.386, 3.776, 16.997], [9.63, 10.209, 16.347], [7.088, 9.525, 16.901], [9.957, 4.716, 18.082], [3.508, 6.07, 18.404], [4.809, 6.808, 14.848], [4.814, 4.524, 18.098], [8.688, 4.305, 22.431], [8.468, 6.126, 18.213], [5.829, 2.556, 20.425], [3.44, 7.806, 22.433], [7.665, 7.826, 18.871], [2.459, 5.729, 16.647], [0.579, 2.554, 20.421], [9.833, 2.554, 22.008], [3.437, 4.306, 22.436], [6.17, 5.688, 12.458], [5.879, 4.304, 22.381], [9.836, 9.554, 22.012], [3.289, 5.737, 12.787], [9.833, 6.054, 22.008], [0.632, 0.806, 22.38], [2.694, 6.492, 14.809], [1.997, 4.306, 20.908], [3.11, 9.556, 20.621], [0.856, 9.746, 15.472], [5.832, 6.055, 20.424], [2.791, 2.825, 16.7], [5.922, 4.057, 15.065], [10.72, 2.248, 17.612], [8.69, 0.807, 22.436], [4.584, 9.556, 22.01], [7.247, 0.805, 20.91], [8.169, 0.796, 18.76], [8.685, 9.423, 17.973], [6.671, 5.776, 14.558], [7.535, 4.243, 18.774], [3.107, 2.556, 20.623], [3.111, 6.054, 20.621], [1.086, 3.986, 17.178], [5.88, 0.807, 22.383], [1.996, 0.805, 20.906], [9.029, 2.668, 18.507], [7.148, 7.844, 14.607], [8.359, 9.556, 20.627], [1.998, 7.805, 20.907], [1.159, 0.954, 14.472], [8.69, 7.803, 22.435], [0.631, 7.807, 22.379], [7.246, 4.305, 20.907], [2.399, 7.74, 18.836], [5.663, 8.308, 16.229], [3.815, 2.62, 18.406], [4.304, 4.224, 9.51], [10.118, 8.449, 14.158], [5.72, 0.935, 12.054], [6.849, 0.911, 17.183], [0.681, 0.426, 11.719], [4.653, 7.082, 12.021], [6.896, 8.886, 13.08], [2.327, 4.268, 18.832], [2.458, 2.317, 14.943], [0.322, 3.632, 15.277], [2.227, 8.306, 14.888], [9.748, 1.774, 15.987], [8.97, 7.389, 15.296], [0.696, 2.198, 12.987]]}, "run_times": ["melt and quench of 2 cells with the learned potential PET-MAD, 64 runs (158 atoms): 2,810 to 4,881 s each on 4 vCPUs (AMD EPYC, Intel Xeon).", "r²SCAN relaxation, 128 runs (158 atoms): 86 to 916 s each on 16 vCPUs (AMD EPYC, Intel Xeon).", "HSE06 single point, 4 runs (158 atoms): 367 to 1,049 s each on 16 vCPUs (AMD EPYC, Intel Xeon)."]}